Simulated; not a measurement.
{"formula": "CuFeS2", "space_group": "I-42d", "property": "relaxed structure and ground state", "method": {"name": "rVV10", "program": "VASP 6.6.1", "in_general": "The crystal is relaxed with density functional theory in VASP, a plane-wave PAW code, using rVV10, a nonlocal van der Waals functional, with spin. DFT starts from a learned potential's guess (PET-MAD or PET-OMat) where that lies near the starting structure, and from the starting structure too where the guess goes far. A few collinear magnetic orders are tried wherever a moment survives, and the relaxation keeps the starting symmetry unless such an order lowers it. All this is at 0 K, for perfectly ordered crystals, without zero-point energy, spin–orbit coupling or a Hubbard U. VASP gives the energies, forces and stresses, and our own optimiser moves the atoms and the cell, with the stress corrected for the finite cutoff.", "caveats": ["This functional's exchange is a GGA's, which makes a magnetic insulator's gap far too narrow, or closes it. In our test rev-vdW-DF2 gave NiCl₂ 1.0 eV, where HSE06 gave 4.2.", "The ground state's runs didn't search the filling of the open d or f shell, so a state of lower energy, perhaps with a gap, may have been missed."]}, "notes": ["This functional's exchange is a GGA's, which makes a magnetic insulator's gap far too narrow, or closes it. In our test rev-vdW-DF2 gave NiCl₂ 1.0 eV, where HSE06 gave 4.2."], "structure": {"cell": {"a": 5.289, "c": 10.408}, "sites": [["Cu", "4a", 0, 0, 0], ["Fe", "4b", 0, 0, 0.5], ["S", "8d", 0.2612, 0.25, 0.125]], "relaxed_in": "rVV10", "starting_structure": "a measured one from the Crystallography Open Database", "before_relaxation": {"space_group": "I-42d", "cell": {"a": 5.289, "c": 10.422}, "sites": [["Cu", "4a", 0, 0, 0], ["Fe", "4b", 0, 0, 0.5], ["S", "8d", 0.2574, 0.25, 0.125]]}}, "values": {"volume_Å3_per_atom": 18.2, "density_g_per_cm3": 4.19, "formation_energy_eV_per_atom": -0.406, "band_gap_eV": 0.0, "magnetic_order": "antiferromagnetic", "net_spin_moment_μB_per_formula_unit": 0.0, "largest_atomic_spin_moment_μB": 2.89}, "measured": ["Measured at an unlisted temperature: a = 5.289 Å and c = 10.422 Å (Elliot, Acta Crystallographica B, 2010; COD 2104742). The relaxed volume is 0.1% smaller. In the measured cell, the relaxed fractional coordinates put every atom within 0.02 Å of its measured place."], "notes_on_the_results": {"notes": ["Relaxed CuFeS₂: space group I-42d, 8 atoms in the primitive cell, 18.20 Å³ per atom, 4.19 g/cm³", "Neighbours: Cu has 4 S at 2.31 Å [CuS₄ tetrahedron]. Fe has 4 S at 2.24 Å [FeS₄ tetrahedron]. S has 2 Fe at 2.24 Å and 2 Cu at 2.31 Å. The shortest Cu–Cu distance is 3.71 Å, Cu–Fe 3.71 Å and Fe–Fe 3.71 Å.", "Formation energy: −0.406 eV per atom, from fcc Cu (space group Fm-3m), ferromagnetic bcc Fe (space group Im-3m) and orthorhombic S₈ (space group Fddd).", "Magnetism: antiferromagnetic, with no net moment. Spins are opposed in all of the Fe–Fe pairs at 3.71 Å and in none at 5.29 Å. The spins form alternating (001) layers, 2.6 Å apart. The moments within atomic spheres, whose radii are about 0.4 of each atom's shortest bond and so grow with it, are Fe ±2.89 μB.", "This is the lowest state found from 11 collinear starts. On the structure relaxed from parallel spins, rougher runs with fewer k-points give the states these energies in meV per Fe, by the share of Fe–Fe pairs that are opposed: this order (all at 3.69 Å and none at 5.31 Å), −374; 3/4 at 3.69 Å and half at 5.31 Å, −296; half at 3.69 Å and all at 5.31 Å, −175; half at 3.69 Å and none at 5.31 Å, −166; parallel, 0. With each relaxed and with the full k-points, this state lies 382 meV per Fe below parallel spins. The list leaves out further states, from −72 up.", "Band gap (rVV10): none, as the valence and conduction bands overlap, by at least 0.04 eV. The density of states at the Fermi level, averaged over about 0.1 eV, is 0.16 per eV per atom."]}, "run_times": {"this_calculation": ["VASP, rVV10 single point, 12 runs (8 atoms): from 56 s (75 k-points, spin-polarised, light settings) to 3.2 min (392 k-points, spin-polarised) on 16 vCPUs, summing to 20 min.", "VASP, rVV10 single point, 4 runs (16 atoms, spin-polarised, light settings): from 1.8 min to 3.2 min (both of those: 108 k-points) on 32 vCPUs, summing to 9.2 min.", "The learned potential PET-OMat, finite-difference Hessian to precondition DFT's relaxation, 3 runs: from 9 s (8 atoms) to 10 s (16 atoms) on 4 vCPUs (Intel Xeon), summing to 28 s.", "VASP, rVV10 relaxation, 2 runs (8 atoms, 147 k-points, spin-polarised): 5.7 min (4 steps) and 8.7 min (5 steps) on 16 vCPUs (Intel Xeon).", "VASP, rVV10 relaxation (16 atoms, 72 k-points, spin-polarised, 4 steps): 12 min on 32 vCPUs (Intel Xeon).", "VASP, rVV10 single point with band energies (8 atoms, 392 k-points, bands at 551 k-points, spin-polarised): 11 min on 16 vCPUs (AMD EPYC).", "Together these used 24 vCPU-hours."]}}